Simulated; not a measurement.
{"formula": "MnAs4S7", "space_group": "C2/m", "property": "magnetic ordering temperature, exchange couplings and magnons", "method": {"name": "r²SCAN+rVV10 fit to collinear orders' energies, with a classical Monte Carlo", "program": "The DFT code and UppASD 6.0.2", "known_error": "On insulators in our tests, it came within a quarter of the measured ordering temperature for 8 of 17, and was mostly too high."}, "notes": ["These values belong to the calculated collinear order, which may well not be the real one, and another order would have others.", "The couplings are from the energies of collinear orders, with the relaxed crystal held. 10 runs were made, in cells of up to 24 atoms. The k-meshes have 40 to 48 points.", "The model leaves out anisotropy, which can hold a collinear order against a small gain.", "The Curie–Weiss temperature is much rougher than an ordering temperature, and can have the wrong sign where couplings compete.", "A coupling's neighbours are the number of such pairs that an atom of its first site has, on average.", "With the same couplings, quantum spins S would have mean-field and Curie–Weiss temperatures (S + 1)/S times as large as these classical ones.", "For Cr, Mn, Fe and Ni, r²SCAN's couplings are about 1.2 to 2.2 times too strong (judging by Alaei et al., arXiv:2504.15764). Classical spins order too low, which partly hides that in the temperature.", "The remaining notes are on the crystal's structure and ground state.", "Without a U, the gap in r²SCAN+rVV10 of a compound with moments on an open d shell can be several times too narrow.", "r²SCAN+rVV10 can choose the wrong magnetic order, or give one to a crystal that really has none."], "caution": "Some of these results are doubtful; see the notes after them.", "values": {"neel_temperature_K": null, "mean_field_temperature_K": null, "curie_weiss_temperature_K": -95, "model_keeps_the_order": false, "magnon_bandwidth_meV": null, "mean_spins_with_what_they_induce_μB": {"Mn": 5.0}, "chief_couplings": [{"pair": "Mn–Mn", "distance_Å": 3.62, "neighbours": 2, "spins": "parallel", "J_meV": -3.34}, {"pair": "Mn–Mn", "distance_Å": 6.42, "neighbours": 4, "spins": "opposed", "J_meV": -4.48}]}, "structure": {"cell": {"a": 12.317, "b": 3.622, "c": 11.679, "beta": 106.3}, "sites": [["Mn", "2a", 0, 0, 0], ["As", "4i", 0.1268, 0, 0.4483], ["As", "4i", 0.337, 0, 0.1481], ["S", "2d", 0, 0.5, 0.5], ["S", "4i", 0.0285, 0, 0.7968], ["S", "4i", 0.2638, 0, 0.6305], ["S", "4i", 0.348, 0, 0.9562]], "relaxed_in": "r²SCAN+rVV10", "starting_structure": "a guess, made by putting other elements into another crystal's structure, and relaxing or resizing it with learned potentials"}, "ground_state": {"method": "r²SCAN+rVV10", "program": "dft", "energy_above_hull_meV_per_atom": 66, "magnetic_order": "antiferromagnetic"}, "notes_on_the_results": {"notes": ["They are fitted to E = −Σ J e·e over pairs of unit vectors, so a positive J favours parallel spins. There are 3 couplings, out to 11.7 Å, which take in those of longer bonds. Of the couplings, 1 is too small to tell from none, and taken as none. The fit has no separate term for one bond within that reach, at 7.24 Å, so its coupling is either missing or taken in by others. The model lacks a coupling between spins two steps apart along a row of neighbours, at 7.2 Å, which no order in a merely doubled cell can show. The fit misses the energies by 0.18 meV per spin, where those energies span 18 meV per spin.", "All of one atom's couplings add up to: Mn +11.2 meV. In such a sum each counts as positive where it favours this order. In the model, parallel spins lie 18 meV per spin above this order, with the structure held.", "Cooled in UppASD, the model ends in a spiral or canted state, 0.72 meV per spin below this order. That gain is 11.3% of the cooled state's energy. In that state the Mn–Mn pairs at 3.62 Å that are parallel in this order have a mean cosine of −0.08, and the Mn–Mn pairs at 6.42 Å that are opposed in this order have a mean cosine of −0.68.", "In a classical Monte Carlo (UppASD) the cooled state orders at 14 K, against 49 K in mean field. Since that state isn't the collinear order that was calculated, neither of its temperatures is given as a value. In one direction its order has next to no stiffness, since its layers or chains are hardly coupled or since couplings cancel, and a lone layer or chain of such spins never quite orders. So the Monte Carlo's figure is only an estimate: the temperature at which the order spreads across the finite sample that was simulated, or across one of its layers. Whether and where the real crystal orders would depend on its anisotropy and on quantum fluctuations, which are left out."]}, "run_times": {"this_property": ["r²SCAN+rVV10 single point, 10 runs (24 atoms, spin-polarised): from 10 s to 21 s (both of those: 40 k-points) on 16 vCPUs, summing to 2.5 min.", "UppASD, classical Heisenberg Monte Carlo temperature scan with the model's ground state (2 spins and 6 couplings per cell, supercells of some thousands of spins): 80 s on 16 vCPUs (AMD EPYC).", "Together these used 61 vCPU-minutes."]}}